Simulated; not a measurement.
{"formula": "CuAuBr4", "space_group": "C2/c", "property": "relaxed structure and formation energy", "method": {"name": "r²SCAN+rVV10", "program": "dft", "known_error": "On layered crystals in our tests, it missed measured formation enthalpies by 0.08 eV per atom and volumes by 1.9% on average. Its competing phases and elements may have used any of our builds. Put on one zero, their energies agreed within 0.13 meV per atom in nine of ten, but about one magnetic run in fifty ended in another state."}, "notes": ["The values with spin–orbit coupling rest on a further run, with no atom moved. All the others leave it out.", "The hull is built from a list of measured and predicted phases of these elements, in the same method. Most of those were relaxed by a learned potential and then loosely by DFT, which in a few left the potential's cell as it was.", "In our tests the cohesive energies of 22 transition metals missed by 0.4 eV per atom on average, and a compound carries its elements' errors in proportion.", "A label such as Br1 counts that element's sites, in the structure's order.", "The formation energy is relative to fcc Cu, fcc Au and solid Br₂.", "r²SCAN binds monovalent Cu in halides too weakly against divalent Cu and the metal, by 0.3 to 0.5 eV for each Cu atom in our tests against measurement. So it makes the real CuCl, CuBr and CuI unstable, and halides with less Cu too stable.", "r²SCAN+rVV10 puts Cu's and Ag's filled d levels too high, so such a compound's gap is typically 1 to 2 eV too narrow, and can close."], "caution": "Some of these results are doubtful; see the notes after them.", "structure": {"cell": {"a": 12.936, "b": 4.172, "c": 12.971, "beta": 109.7}, "sites": [["Cu", "4e", 0, 0.4366, 0.25], ["Au", "4a", 0, 0, 0], ["Br", "8f", 0.1171, 0.3377, 0.6546], ["Br", "8f", 0.125, 0.1194, 0.3967]], "relaxed_in": "r²SCAN+rVV10", "before_relaxation": {"source": "a calculated one, made by putting other elements into a structure from the Materials Project or the Crystallography Open Database and relaxing it with the learned potential PET-OMat", "space_group": "C2/c", "cell": {"a": 14.437, "b": 4.592, "c": 13.008, "beta": 111.78}, "sites": [["Cu", "4e", 0, 0.4666, 0.25], ["Au", "4a", 0, 0, 0], ["Br", "8f", 0.1056, 0.2819, 0.6682], ["Br", "8f", 0.1115, 0.1824, 0.4061]]}}, "values": {"formation_energy_eV_per_atom": -0.259, "energy_above_hull_meV_per_atom": 28, "cohesive_energy_eV_per_atom": 2.57, "band_gap_eV": 0.09, "gap_is_direct": false, "least_direct_gap_eV": 0.21, "density_g_per_cm3": 5.85, "volume_Å3_per_atom": 27.46, "magnetic_order": "none", "formation_energy_with_spin_orbit_eV_per_atom": -0.258, "band_gap_with_spin_orbit_eV": 0.11, "least_direct_gap_with_spin_orbit_eV": 0.22, "dimensions_of_bonding": 2, "is_polar": false, "nearest_neighbours_Å": {"Cu–Br": 2.43, "Au–Br": 2.47}, "neighbours": {"Cu": "4 Br (2 at 2.43 and 2 at 2.44 Å) [CuBr₄, with angles of 100, 104, 114 and 135°]", "Au": "6 Br (2 at 2.47, 2 at 2.50 and 2 at 3.45 Å) [AuBr₄ square]", "Br1": "1 Cu at 2.44 Å and 2 Au at 2.50 and 3.45 Å", "Br2": "1 Cu at 2.43 Å and 1 Au at 2.47 Å (Cu–Br–Au 99°)"}, "shortest_distances_of_other_pairs_Å": {"Cu–Au": 3.72}, "lowest_mixture_of_other_formulas": [{"formula": "CuBr2", "space_group": "C2/m", "share_of_atoms": 0.5, "formation_energy_eV_per_atom": -0.422, "structure_is_from": "the Materials Project"}, {"formula": "AuBr3", "space_group": "P2_1/c", "share_of_atoms": 0.444, "formation_energy_eV_per_atom": -0.172, "structure_is_from": "the Materials Project"}, {"formula": "Au", "share_of_atoms": 0.056}], "energy_above_that_mixture_meV_per_atom": 28}, "notes_on_the_results": {"notes": ["DFT reaches this structure both by itself and after a learned potential has taken the relaxation's first steps. No distortion of lower symmetry was looked for, except any that an order of spins or orbitals brings, so the crystal may be unstable against one.", "With a gap as narrow as this crystal's, r²SCAN+rVV10 can put the wrong valley lowest, as it does in Ge.", "Through its 4 Br, Cu shares edges with 2 Au, and corners with 2 Au. Through its 6 Br, Au shares edges with 2 Cu and 2 Au, and corners with 2 Cu.", "The strongest bonds, judged by their lengths, form layers, and the shortest contact between those is Br–Br at 3.60 Å.", "Another structure of this formula, one from Alexandria in space group C2/c too but with its atoms arranged differently, lies 13 meV per atom below the crystal. That structure has a formation energy of −0.272 eV per atom and 28.1 Å³ per atom, and is listed with 12 atoms in its primitive cell. On its own mesh of k-points, that structure's gap is 0.3 eV in r²SCAN+rVV10 (a full calculation, which looks between those k-points, may find it up to 1 eV narrower, or closed).", "No lower state came from starting with parallel or opposed spins.", "The band gap is indirect, from a point near k = (0.04, 0.24, −0.03) to the zone-boundary point k = (1, 0, 0). The least direct gap lies at the zone-boundary point k = (1, 0, 0). Here k is in the reciprocal axes of the conventional cell.", "Spin–orbit coupling changes the gap by at most a third, and on average narrows the direct gaps by under a third of the least one, so the bands are taken not to be inverted by it."]}, "run_times": {"relaxation_and_ground_state": ["The learned potential PET-MAD, first guess at the structure, which DFT may not use (12 atoms): 20 s on 4 vCPUs (AMD EPYC).", "r²SCAN+rVV10 single point, 4 runs (12 atoms): from 17 s (80 k-points, light settings) to 34 s (36 k-points, spin-polarised) on 4 vCPUs (Intel Xeon), summing to 87 s.", "r²SCAN+rVV10 single point, 16 runs: from 5 s (12 atoms, 80 k-points, spin-polarised, light settings) to 19 s (24 atoms, 40 k-points, spin-polarised, light settings) on 16 vCPUs (AMD EPYC), summing to 2.6 min.", "r²SCAN+rVV10 relaxation, 5 runs (12 atoms): from 6 s (135 k-points, 2 steps) to 18 s (80 k-points, 9 steps) on 16 vCPUs, summing to 53 s.", "r²SCAN+rVV10 single point with band energies, 3 runs (12 atoms, 144 k-points): from 8 s (bands at 39 k-points) to 16 s (bands at 233 k-points) on 16 vCPUs (AMD EPYC), summing to 32 s.", "r²SCAN+rVV10+SOC single point with band energies, 2 runs (12 atoms, 108 k-points): 23 s (bands at 13 k-points) and 24 s (with a search for the band edges over many further k-points) on 16 vCPUs.", "Together these used 84 vCPU-minutes."]}}